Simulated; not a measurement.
{"material": "Si₀.₉₆₈₇₅Ge₀.₀₃₁₂₅/Si₀.₅Ge₀.₅ on Si(001)", "family": "junctions of silicon, germanium and tin", "design": {"substrate": "Si", "face": "001", "first": "Si0.96875Ge0.03125", "second": "Si0.5Ge0.5"}, "junction": "Si₀.₉₆₈₇₅Ge₀.₀₃₁₂₅/Si₀.₅Ge₀.₅ on Si(001)", "substrate": "Si", "face": "001", "method": "VASP. Each layer is strained to the substrate's lattice and relaxed in r²SCAN+rVV10. Its band edges are HSE06's, plus the shift that spin–orbit coupling gives the valence edge in r²SCAN. A superlattice of the two, relaxed in r²SCAN, lines them up. An alloy's conduction edge is the centre of its lowest unfolded valley. Its valence edge comes from the centre of its cell's three top levels, split again by the standard three-band formula, with its parents' calculated splitting under this strain and the cell's own strength of spin–orbit coupling.", "check_against_measurements": {"summary": "Against 19 measured junctions on (001), the barrier for holes missed by 0.10 eV on average, which passed narrowly. Most were measured by only one laboratory each, 17 have pure silicon as one side, and only three differ in tin, by up to 10%. The four barriers for electrons all join silicon to alloys with at most 35% germanium, so those in germanium-rich or tin alloys are unchecked, as are junctions of germanium with its tin alloys, the (110) face and the gaps.", "properties": {"barrier for holes": {"bar": "met", "least_change_taken_as_resolved": "0.2 eV"}, "barrier for electrons": {"bar": "missed, with only four measured junctions against the six needed, though those were 0.05 eV off on average", "least_change_taken_as_resolved": "0.2 eV"}}}, "limits": "The atoms are at rest and the interfaces abrupt. Each layer is taken as coherent and uniform, whether or not it could be grown so. This method's gaps are mostly too small, by up to about 0.3 eV in cubic III–V compounds, 0.5 in cubic II–VI ones and 0.9 in ZnO, so it can close a narrow gap that is really open. Against the centre of the top levels in cells of 256 atoms, in r²SCAN without spin–orbit coupling, an alloy's valence edge was mostly within 0.04 eV, but up to 0.12 too low in alloys of very unlike anions, whose highest, partly localised level lay up to 0.18 above it. The small cell also mixes the valleys, so the conduction edge can lie 0.3 eV above the cell's lowest level, and is then uncertain by about 0.1.", "definition": "A barrier is the step in energy that a carrier meets in passing from the first layer into the second, as the mean of the superlattice's two interfaces. For electrons it is the second layer's conduction edge less the first's, and for holes the first layer's valence edge less the second's.", "barriers_eV": {"HSE06": {"electrons": 0.172, "holes": -0.448}, "HSE06 with spin–orbit coupling": {"electrons": 0.172, "holes": -0.488}}, "alignment_as_calculated": "of type II, with electrons in the first layer and holes in the second, whose edges lie 0.61 eV apart, though its smaller barrier is near enough to zero for the method's error to change the type", "first_layer": {"material": "Si0.96875Ge0.03125", "cell": "one special quasirandom structure of 32 atoms", "unstrained_a_by_Vegards_law_A": 5.439, "mean_strain_in_plane_percent": -0.13, "strain_along_growth_axis_percent": 0.04, "mean_tensile_stress_in_plane_GPa": -0.2, "mean_bond_lengths_A": {"Si–Ge": 2.384, "Si–Si": 2.351}, "band_gap_eV": {"HSE06": 1.116, "HSE06 with spin–orbit coupling": 1.097}, "HSE06_valleys_above_conduction_edge_eV": {"Δ": [0.0, 0.0, 0.01], "X": [0.12, 0.12, 0.14], "L": [1.07, 1.07, 1.07, 1.07], "Γ": [2.16]}, "splitting_of_top_two_valence_bands_from_its_parents_under_this_strain_eV": 0.011, "small_cells_own_highest_level_above_the_valence_edge_eV": -0.001, "structure_before_relaxing": {"cell_A": [[7.682, 0.0, 0.0], [0.0, 7.682, 0.0], [0.0, 0.0, 10.891]], "symbols": ["Si", "Si", "Si", "Si", "Si", "Si", "Si", "Si", "Si", "Si", "Si", "Si", "Si", "Si", "Si", "Si", "Si", "Si", "Si", "Si", "Si", "Si", "Si", "Si", "Si", "Si", "Si", "Si", "Si", "Ge", "Si", "Si"], "positions_A": [[0.0, 0.0, 0.681], [1.92, 0.0, 2.042], [1.92, 1.92, 3.403], [0.0, 1.92, 4.765], [0.0, 0.0, 6.126], [1.92, 0.0, 7.488], [1.92, 1.92, 8.849], [0.0, 1.92, 10.21], [0.0, 3.841, 0.681], [1.92, 3.841, 2.042], [1.92, 5.762, 3.403], [0.0, 5.762, 4.765], [0.0, 3.841, 6.126], [1.92, 3.841, 7.488], [1.92, 5.762, 8.849], [0.0, 5.762, 10.21], [3.841, 0.0, 0.681], [5.762, 0.0, 2.042], [5.762, 1.92, 3.403], [3.841, 1.92, 4.765], [3.841, 0.0, 6.126], [5.762, 0.0, 7.488], [5.762, 1.92, 8.849], [3.841, 1.92, 10.21], [3.841, 3.841, 0.681], [5.762, 3.841, 2.042], [5.762, 5.762, 3.403], [3.841, 5.762, 4.765], [3.841, 3.841, 6.126], [5.762, 3.841, 7.488], [5.762, 5.762, 8.849], [3.841, 5.762, 10.21]]}, "structure_after_relaxing": {"cell_A": [[7.682, 0.0, 0.0], [0.0, 7.682, 0.0], [0.0, 0.0, 10.882]], "symbols": ["Si", "Si", "Si", "Si", "Si", "Si", "Si", "Si", "Si", "Si", "Si", "Si", "Si", "Si", "Si", "Si", "Si", "Si", "Si", "Si", "Si", "Si", "Si", "Si", "Si", "Si", "Si", "Si", "Si", "Ge", "Si", "Si"], "positions_A": [[0.003, 0.0, 0.685], [1.92, 0.0, 2.04], [1.92, 1.917, 3.396], [0.004, 1.917, 4.756], [0.001, -0.0, 6.122], [1.92, 0.0, 7.482], [1.92, 1.92, 8.841], [0.004, 1.917, 10.207], [-0.0, 3.841, 0.68], [1.92, 3.841, 2.04], [1.92, 5.765, 3.396], [0.004, 5.765, 4.756], [0.024, 3.841, 6.102], [1.92, 3.841, 7.481], [1.92, 5.762, 8.841], [0.004, 5.765, 10.207], [3.838, 0.0, 0.685], [5.762, 0.0, 2.041], [5.762, 1.921, 3.401], [3.837, 1.917, 4.756], [3.84, -0.0, 6.122], [5.762, -0.0, 7.483], [5.762, 1.897, 8.862], [3.837, 1.917, 10.207], [3.841, 3.841, 0.68], [5.762, 3.841, 2.04], [5.762, 5.761, 3.401], [3.837, 5.765, 4.756], [3.817, 3.841, 6.102], [5.762, 3.841, 7.482], [5.762, 5.785, 8.862], [3.837, 5.765, 10.207]]}}, "second_layer": {"material": "Si0.5Ge0.5", "cell": "one special quasirandom structure of 32 atoms", "unstrained_a_by_Vegards_law_A": 5.541, "mean_strain_in_plane_percent": -1.97, "strain_along_growth_axis_percent": 1.21, "mean_tensile_stress_in_plane_GPa": -3.2, "mean_bond_lengths_A": {"Ge–Ge": 2.419, "Si–Ge": 2.377, "Si–Si": 2.34}, "band_gap_eV": {"HSE06": 0.84, "HSE06 with spin–orbit coupling": 0.781}, "HSE06_valleys_above_conduction_edge_eV": {"Δ": [0.0, 0.0, 0.27], "X": [0.16, 0.16, 0.37], "L": [0.61, 0.61, 0.61, 0.61], "Γ": [1.84]}, "splitting_of_top_two_valence_bands_from_its_parents_under_this_strain_eV": 0.091, "small_cells_own_highest_level_above_the_valence_edge_eV": 0.003, "structure_before_relaxing": {"cell_A": [[7.682, 0.0, 0.0], [0.0, 7.682, 0.0], [0.0, 0.0, 11.291]], "symbols": ["Ge", "Si", "Ge", "Ge", "Ge", "Ge", "Si", "Ge", "Si", "Si", "Si", "Ge", "Si", "Ge", "Ge", "Ge", "Ge", "Si", "Si", "Si", "Ge", "Ge", "Ge", "Si", "Si", "Si", "Ge", "Si", "Si", "Ge", "Si", "Si"], "positions_A": [[0.0, 0.0, 0.706], [1.92, 0.0, 2.117], [1.92, 1.92, 3.528], [0.0, 1.92, 4.94], [0.0, 0.0, 6.351], [1.92, 0.0, 7.762], [1.92, 1.92, 9.174], [0.0, 1.92, 10.585], [0.0, 3.841, 0.706], [1.92, 3.841, 2.117], [1.92, 5.762, 3.528], [0.0, 5.762, 4.94], [0.0, 3.841, 6.351], [1.92, 3.841, 7.762], [1.92, 5.762, 9.174], [0.0, 5.762, 10.585], [3.841, 0.0, 0.706], [5.762, 0.0, 2.117], [5.762, 1.92, 3.528], [3.841, 1.92, 4.94], [3.841, 0.0, 6.351], [5.762, 0.0, 7.762], [5.762, 1.92, 9.174], [3.841, 1.92, 10.585], [3.841, 3.841, 0.706], [5.762, 3.841, 2.117], [5.762, 5.762, 3.528], [3.841, 5.762, 4.94], [3.841, 3.841, 6.351], [5.762, 3.841, 7.762], [5.762, 5.762, 9.174], [3.841, 5.762, 10.585]]}, "structure_after_relaxing": {"cell_A": [[7.682, 0.0, 0.0], [0.0, 7.682, 0.0], [0.0, 0.0, 11.216]], "symbols": ["Ge", "Si", "Ge", "Ge", "Ge", "Ge", "Si", "Ge", "Si", "Si", "Si", "Ge", "Si", "Ge", "Ge", "Ge", "Ge", "Si", "Si", "Si", "Ge", "Ge", "Ge", "Si", "Si", "Si", "Ge", "Si", "Si", "Ge", "Si", "Si"], "positions_A": [[0.0, 0.0, 0.758], [1.938, -0.028, 2.129], [1.951, 1.935, 3.479], [-0.03, 1.951, 4.885], [-0.0, -0.0, 6.312], [1.938, 0.031, 7.741], [1.95, 1.939, 9.139], [0.031, 1.951, 10.538], [0.0, 3.841, 0.753], [1.935, 3.868, 2.077], [1.951, 5.746, 3.479], [0.03, 5.731, 4.885], [-0.0, 3.841, 6.31], [1.935, 3.811, 7.681], [1.95, 5.745, 9.139], [-0.031, 5.731, 10.538], [3.841, -0.0, 0.699], [5.744, 0.028, 2.129], [5.731, 1.936, 3.479], [3.868, 1.95, 4.885], [3.841, -0.0, 6.253], [5.744, -0.031, 7.741], [5.732, 1.937, 9.139], [3.813, 1.95, 10.536], [3.841, 3.841, 0.7], [5.747, 3.814, 2.077], [5.731, 5.747, 3.479], [3.814, 5.732, 4.885], [3.841, 3.841, 6.257], [5.747, 3.871, 7.681], [5.732, 5.743, 9.139], [3.869, 5.732, 10.536]]}}, "superlattice_before_relaxing": {"cell_A": [[7.682, 0.0, 0.0], [0.0, 7.682, 0.0], [0.0, 0.0, 33.148]], "symbols": ["Si", "Si", "Si", "Si", "Si", "Si", "Si", "Si", "Si", "Si", "Si", "Si", "Si", "Si", "Si", "Si", "Si", "Si", "Si", "Si", "Si", "Si", "Si", "Si", "Si", "Si", "Si", "Si", "Si", "Ge", "Si", "Si", "Si", "Si", "Si", "Si", "Si", "Si", "Si", "Si", "Si", "Si", "Si", "Si", "Si", "Si", "Si", "Si", "Ge", "Si", "Ge", "Ge", "Ge", "Ge", "Si", "Ge", "Si", "Si", "Si", "Ge", "Si", "Ge", "Ge", "Ge", "Ge", "Si", "Si", "Si", "Ge", "Ge", "Ge", "Si", "Si", "Si", "Ge", "Si", "Si", "Ge", "Si", "Si", "Ge", "Si", "Ge", "Ge", "Si", "Si", "Si", "Ge", "Ge", "Si", "Si", "Si", "Si", "Si", "Ge", "Si"], "positions_A": [[0.003, 0.0, 0.685], [1.92, 0.0, 2.04], [1.92, 1.917, 3.396], [0.004, 1.917, 4.756], [0.001, 0.0, 6.122], [1.92, 0.0, 7.482], [1.92, 1.92, 8.841], [0.004, 1.917, 10.207], [7.682, 3.841, 0.68], [1.92, 3.841, 2.04], [1.92, 5.765, 3.396], [0.004, 5.765, 4.756], [0.024, 3.841, 6.102], [1.92, 3.841, 7.481], [1.92, 5.762, 8.841], [0.004, 5.765, 10.207], [3.838, 0.0, 0.685], [5.762, 0.0, 2.041], [5.762, 1.921, 3.401], [3.837, 1.917, 4.756], [3.84, 0.0, 6.122], [5.762, 7.682, 7.483], [5.762, 1.897, 8.862], [3.837, 1.917, 10.207], [3.841, 3.841, 0.68], [5.762, 3.841, 2.04], [5.762, 5.761, 3.401], [3.837, 5.765, 4.756], [3.817, 3.841, 6.102], [5.762, 3.841, 7.482], [5.762, 5.785, 8.862], [3.837, 5.765, 10.207], [0.003, 0.0, 11.568], [1.92, 0.0, 12.923], [1.92, 1.917, 14.278], [0.004, 1.917, 15.639], [7.682, 3.841, 11.562], [1.92, 3.841, 12.922], [1.92, 5.765, 14.278], [0.004, 5.765, 15.639], [3.838, 0.0, 11.568], [5.762, 0.0, 12.923], [5.762, 1.921, 14.283], [3.837, 1.917, 15.639], [3.841, 3.841, 11.562], [5.762, 3.841, 12.923], [5.762, 5.761, 14.283], [3.837, 5.765, 15.639], [0.0, 0.0, 17.081], [1.938, 7.654, 18.453], [1.951, 1.935, 19.802], [7.652, 1.951, 21.209], [7.682, 7.682, 22.636], [1.938, 0.031, 24.064], [1.95, 1.939, 25.462], [0.031, 1.951, 26.861], [0.0, 3.841, 17.077], [1.935, 3.868, 18.401], [1.951, 5.746, 19.803], [0.03, 5.731, 21.209], [7.682, 3.841, 22.633], [1.935, 3.811, 24.005], [1.95, 5.745, 25.463], [7.651, 5.731, 26.861], [3.841, 7.682, 17.022], [5.744, 0.028, 18.453], [5.731, 1.936, 19.803], [3.868, 1.95, 21.209], [3.841, 7.682, 22.577], [5.744, 7.651, 24.064], [5.732, 1.937, 25.463], [3.813, 1.95, 26.86], [3.841, 3.841, 17.024], [5.747, 3.814, 18.4], [5.731, 5.747, 19.802], [3.814, 5.732, 21.209], [3.841, 3.841, 22.581], [5.747, 3.871, 24.005], [5.732, 5.743, 25.462], [3.869, 5.732, 26.86], [0.0, 0.0, 28.298], [1.938, 7.654, 29.669], [1.951, 1.935, 31.019], [7.652, 1.951, 32.425], [0.0, 3.841, 28.293], [1.935, 3.868, 29.617], [1.951, 5.746, 31.019], [0.03, 5.731, 32.425], [3.841, 7.682, 28.238], [5.744, 0.028, 29.669], [5.731, 1.936, 31.019], [3.868, 1.95, 32.425], [3.841, 3.841, 28.24], [5.747, 3.814, 29.617], [5.731, 5.747, 31.018], [3.814, 5.732, 32.425]]}, "superlattice_after_relaxing": {"cell_A": [[7.682, 0.0, 0.0], [0.0, 7.682, 0.0], [0.0, 0.0, 33.148]], "symbols": ["Si", "Si", "Si", "Si", "Si", "Si", "Si", "Si", "Si", "Si", "Si", "Si", "Si", "Si", "Si", "Si", "Si", "Si", "Si", "Si", "Si", "Si", "Si", "Si", "Si", "Si", "Si", "Si", "Si", "Ge", "Si", "Si", "Si", "Si", "Si", "Si", "Si", "Si", "Si", "Si", "Si", "Si", "Si", "Si", "Si", "Si", "Si", "Si", "Ge", "Si", "Ge", "Ge", "Ge", "Ge", "Si", "Ge", "Si", "Si", "Si", "Ge", "Si", "Ge", "Ge", "Ge", "Ge", "Si", "Si", "Si", "Ge", "Ge", "Ge", "Si", "Si", "Si", "Ge", "Si", "Si", "Ge", "Si", "Si", "Ge", "Si", "Ge", "Ge", "Si", "Si", "Si", "Ge", "Ge", "Si", "Si", "Si", "Si", "Si", "Ge", "Si"], "positions_A": [[-0.003, -0.0, 0.688], [1.928, 0.005, 2.021], [1.925, 1.913, 3.393], [0.002, 1.915, 4.748], [0.001, -0.0, 6.118], [1.92, 0.0, 7.481], [1.92, 1.918, 8.842], [0.005, 1.914, 10.21], [7.682, 3.841, 0.701], [1.927, 3.836, 2.039], [1.925, 5.769, 3.384], [0.006, 5.767, 4.748], [0.024, 3.841, 6.096], [1.92, 3.841, 7.481], [1.92, 5.764, 8.842], [0.004, 5.768, 10.21], [3.844, -0.0, 0.652], [5.754, -0.005, 2.033], [5.757, 1.919, 3.393], [3.839, 1.915, 4.757], [3.84, -0.0, 6.124], [5.762, 7.682, 7.482], [5.762, 1.895, 8.864], [3.836, 1.914, 10.211], [3.841, 3.841, 0.666], [5.755, 3.846, 2.04], [5.757, 5.763, 3.403], [3.834, 5.767, 4.757], [3.816, 3.841, 6.101], [5.762, 3.842, 7.482], [5.762, 5.787, 8.864], [3.837, 5.768, 10.211], [0.006, 0.0, 11.578], [1.919, -0.002, 12.945], [1.918, 1.93, 14.286], [0.004, 1.944, 15.651], [7.682, 3.841, 11.559], [1.918, 3.843, 12.919], [1.918, 5.752, 14.295], [-0.006, 5.738, 15.651], [3.835, 0.0, 11.581], [5.763, 0.002, 12.934], [5.764, 1.928, 14.291], [3.837, 1.944, 15.638], [3.841, 3.841, 11.562], [5.764, 3.839, 12.918], [5.764, 5.754, 14.282], [3.847, 5.738, 15.638], [-0.0, 0.0, 17.045], [1.929, 7.66, 18.44], [1.945, 1.936, 19.794], [7.648, 1.952, 21.204], [7.682, 7.682, 22.633], [1.94, 0.032, 24.064], [1.952, 1.941, 25.465], [0.032, 1.954, 26.868], [-0.001, 3.841, 17.031], [1.928, 3.862, 18.381], [1.946, 5.745, 19.783], [0.034, 5.73, 21.204], [7.682, 3.841, 22.629], [1.936, 3.81, 24.001], [1.95, 5.743, 25.465], [7.65, 5.728, 26.868], [3.841, 7.682, 17.026], [5.753, 0.022, 18.44], [5.736, 1.937, 19.784], [3.87, 1.95, 21.192], [3.841, 7.682, 22.568], [5.743, 7.65, 24.064], [5.732, 1.939, 25.465], [3.813, 1.953, 26.867], [3.842, 3.841, 17.015], [5.754, 3.82, 18.382], [5.738, 5.746, 19.794], [3.812, 5.731, 21.192], [3.841, 3.841, 22.57], [5.746, 3.872, 24.002], [5.73, 5.741, 25.466], [3.868, 5.729, 26.867], [0.0, -0.0, 28.303], [1.94, 7.652, 29.674], [1.953, 1.927, 31.028], [7.657, 1.926, 32.439], [0.0, 3.841, 28.309], [1.936, 3.87, 29.638], [1.952, 5.753, 31.039], [0.023, 5.756, 32.439], [3.841, 7.682, 28.241], [5.742, 0.03, 29.673], [5.729, 1.929, 31.037], [3.864, 1.927, 32.449], [3.841, 3.841, 28.254], [5.745, 3.812, 29.636], [5.728, 5.754, 31.026], [3.82, 5.755, 32.449]]}, "run_times": ["r²SCAN+rVV10 relaxation of a strained layer in VASP, 2 runs (32 atoms): 702 to 933 s each on 16 vCPUs (Intel Xeon).", "r²SCAN and HSE06 levels of a strained layer in VASP, 2 runs (32 atoms): 730 to 1,460 s each on 16 vCPUs (AMD EPYC, Intel Xeon).", "r²SCAN levels of a strained layer, without and with spin–orbit coupling, in VASP, 2 runs (32 atoms): 376 to 631 s each on 16 vCPUs (AMD EPYC).", "r²SCAN relaxation of the superlattice in VASP (96 atoms): 502 s on 60 vCPUs (AMD EPYC)."]}